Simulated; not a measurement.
{"material": "monolayer phosphorene on Y(10-10)", "family": "contacts to monolayer semiconductors", "design": {"channel": "phosphorene", "contact": "Y", "face": "(10-10)"}, "system": "monolayer phosphorene on Y(10-10)", "channel": "phosphorene", "contact": "Y", "contact_structure": "hcp", "contact_face": "(10-10)", "method": "One unstrained sheet on a slab of the contact, relaxed in r²SCAN+rVV10 by our DFT code, with 0.1 eV of Gaussian smearing, from a structure that the learned potential PET-MAD had chosen and relaxed. The free sheet's HSE06 band edges, with spin–orbit shifts from r²SCAN in VASP, are placed by the electrostatic potential at the sheet's innermost atoms. The values are the cells' weighted mean.", "check_against_measurements": {"summary": "Against published spectra of 18 monolayers on clean conductors (such as those of Bruix et al.), hole barriers were 0.20 eV off (root mean square, and 0.64 at worst), and the change from one channel to another 0.13 eV off, while three monolayer transistors' electron barriers (Xing et al. and Liu et al.) were 0.16 to 0.63 eV under the calculated ones. The change from one contact to another is much less sure: in those spectra it was 0.23 eV off, no better than predicting no change (0.20), and in devices, mostly of thicker flakes that were calculated as one sheet, it was 0.34 eV off against 0.42, a gain that rests on one laboratory's series, with only 5 of 14 large calculated changes measured at half their size or more. One more measured contact gave no result, as its relaxation didn't settle. A later comparison, with one spectrum each of MoSSe, WSSe, PtTe₂, phosphorene, arsenene and PbI₂ (such as that of Sakano et al.), was worse: their hole barriers were 0.38 eV off (0.73 for phosphorene), and a change of channel 0.41 eV, against 0.73 for predicting none. Beyond those, only the dichalcogenides of Mo and W, PtSe₂, InSe and GaSe were compared. The other properties, the metallic compounds and most of the other contacts weren't.", "properties": {"electron barrier": {"bar": "missed, with an error of 0.23 eV in a change of contact in spectra, against 0.20 for predicting no change, though it met the bar in devices and, over all the spectra, for a change of channel", "least_change_taken_as_resolved": "0.45 eV"}, "hole barrier": {"bar": "missed, with an error of 0.23 eV in a change of contact in spectra, against 0.20 for predicting no change, though it met the bar in devices and, over all the spectra, for a change of channel", "least_change_taken_as_resolved": "0.45 eV"}}, "failed": {"a barrier's change between two contacts, against spectra": "an error in a change of 0.23 eV, against a bar of 0.40 and 0.20 for predicting no change, though it beat that against devices"}}, "limits": "This is an ideal, clean and static contact to an undoped sheet, unlike a metal that is evaporated straight onto one. The free sheet's edges are moved rigidly, which leaves out the contact's screening of the gap and the mixing of their states. Barriers read from transistors can be far lower. Only pure Fe, Co and Ni have spin, and no charge density wave is looked for. The sheet can shift one thin slab's work function by up to about 0.3 eV.", "notes": ["a spacing that is marked as unreliable counted the atoms within 0.9 Å of the sheet's lowest, and the one beside it is of its whole lowest plane"], "caution": "Some of these results are doubtful; see the notes after them.", "definitions": "The electron barrier is the sheet's conduction edge less the Fermi level, and the hole barrier the Fermi level less its valence edge. The spacing is between the two facing planes of atoms. The work of separation parts the two without letting either relax.", "free_sheet": {"structure": "black phosphorus", "lattice_A": [3.287, 4.587], "ionisation_energy_eV": 5.432, "electron_affinity_eV": 3.915}, "values": {"electron_barrier_eV": 0.898, "hole_barrier_eV": 0.619, "work_function_of_slab_underside_eV": 3.457, "vacuum_level_change_on_adding_sheet_eV": 1.272, "rigid_work_of_separation_J_per_m2": 3.831, "spacing_between_outer_planes_A": 1.814}, "cells": [{"contact_thickness": "6 planes", "contact_strains": [0.0391, -0.0408], "area_A2": 165.82, "weight": 0.5, "values": {"electron_barrier_eV": 0.953, "hole_barrier_eV": 0.564, "work_function_of_slab_underside_eV": 3.446, "vacuum_level_change_on_adding_sheet_eV": 1.31, "rigid_work_of_separation_J_per_m2": 3.975, "spacing_between_outer_planes_A": 1.701}, "largest_force_eV_per_A": 0.056, "structure_from_learned_potential": {"cell_A": [[-9.86, 9.173, 0.0], [-13.147, -4.587, 0.0], [0.0, 0.0, 25.939]], "symbols": ["P", "P", "P", "P", "P", "P", "P", "P", "P", "P", "P", "P", "P", "P", "P", "P", "P", "P", "P", "P", "P", "P", "P", "P", "P", "P", "P", "P", "P", "P", "P", "P", "P", "P", "P", "P", "P", "P", "P", "P", "P", "P", "P", "P", "Y", "Y", "Y", "Y", "Y", "Y", "Y", "Y", "Y", "Y", "Y", "Y", "Y", "Y", "Y", "Y", "Y", "Y", "Y", "Y", "Y", "Y", "Y", "Y", "Y", "Y", "Y", "Y", "Y", "Y", "Y", "Y", "Y", "Y", "Y", "Y", "Y", "Y", "Y", "Y", "Y", "Y", "Y", "Y", "Y", "Y", "Y", "Y"], "positions_A": [[-42.166, 9.388, 18.041], [-40.786, 11.013, 17.687], [-42.479, 11.941, 15.238], [-43.022, 13.963, 15.719], [-39.064, 4.755, 18.191], [-37.674, 6.166, 18.938], [-37.468, 7.486, 15.585], [-38.701, 9.357, 15.844], [-38.941, 9.859, 17.955], [-37.338, 11.271, 18.278], [-37.34, 12.425, 15.796], [-39.185, 13.397, 16.346], [-36.075, 4.988, 18.13], [-34.322, 6.17, 18.687], [-34.31, 7.372, 16.804], [-35.788, 8.86, 16.181], [-36.042, 9.57, 18.425], [-34.188, 10.719, 18.773], [-34.337, 11.664, 16.821], [-35.93, 14.138, 15.499], [-32.743, 4.793, 17.936], [-31.059, 6.212, 18.224], [-31.038, 7.111, 16.172], [-32.614, 8.64, 16.514], [-32.444, 9.384, 18.705], [-30.901, 10.91, 18.5], [-31.126, 11.699, 16.272], [-32.735, 13.052, 16.796], [-29.25, 4.951, 18.386], [-27.607, 6.53, 18.259], [-27.855, 7.301, 16.229], [-29.529, 8.664, 16.351], [-29.368, 9.366, 18.512], [-27.651, 10.715, 18.289], [-27.894, 11.202, 16.185], [-29.246, 12.894, 15.966], [-25.936, 5.126, 17.745], [-24.268, 6.554, 18.019], [-24.054, 7.099, 15.864], [-25.201, 8.982, 15.787], [-22.657, 5.089, 18.616], [-20.883, 6.178, 17.86], [-21.112, 5.985, 15.662], [-23.252, 9.982, 15.892], [-10.647, 5.713, 14.525], [-4.741, 4.646, 14.298], [-17.128, 3.394, 14.125], [-11.546, 2.165, 14.21], [-5.682, 1.125, 14.209], [-0.214, 0.163, 14.275], [-12.222, -1.099, 14.237], [-6.905, -2.32, 14.628], [-7.426, 6.784, 13.396], [-14.744, 1.232, 13.172], [-13.924, 4.715, 13.434], [-8.187, 3.426, 13.291], [-2.52, 2.34, 13.404], [-19.75, 5.487, 13.236], [-9.035, -0.057, 13.096], [-13.161, 8.014, 13.159], [-10.271, 7.453, 11.158], [-17.666, 1.72, 11.158], [-16.844, 5.16, 11.158], [-11.092, 4.013, 11.158], [-5.341, 2.867, 11.158], [-12.736, -2.867, 11.158], [-11.914, 0.573, 11.158], [-6.162, -0.573, 11.158], [-20.131, 4.013, 10.068], [-14.379, 2.867, 10.068], [-13.557, 6.306, 10.068], [-7.806, 5.16, 10.068], [-15.201, -0.573, 10.068], [-9.449, -1.72, 10.068], [-8.627, 1.72, 10.068], [-2.876, 0.573, 10.068], [-9.86, 9.173, 8.081], [-17.255, 3.44, 8.081], [-16.433, 6.88, 8.081], [-10.682, 5.733, 8.081], [-4.93, 4.586, 8.081], [-12.325, -1.147, 8.081], [-11.503, 2.293, 8.081], [-5.752, 1.147, 8.081], [-19.72, 5.733, 7.0], [-13.968, 4.586, 7.0], [-13.147, 8.026, 7.0], [-7.395, 6.88, 7.0], [-14.79, 1.147, 7.0], [-9.038, 0.0, 7.0], [-8.217, 3.44, 7.0], [-2.465, 2.293, 7.0]]}, "structure_after_dft": {"cell_A": [[-9.86, 9.173, 0.0], [-13.147, -4.587, 0.0], [0.0, 0.0, 25.939]], "symbols": ["P", "P", "P", "P", "P", "P", "P", "P", "P", "P", "P", "P", "P", "P", "P", "P", "P", "P", "P", "P", "P", "P", "P", "P", "P", "P", "P", "P", "P", "P", "P", "P", "P", "P", "P", "P", "P", "P", "P", "P", "P", "P", "P", "P", "Y", "Y", "Y", "Y", "Y", "Y", "Y", "Y", "Y", "Y", "Y", "Y", "Y", "Y", "Y", "Y", "Y", "Y", "Y", "Y", "Y", "Y", "Y", "Y", "Y", "Y", "Y", "Y", "Y", "Y", "Y", "Y", "Y", "Y", "Y", "Y", "Y", "Y", "Y", "Y", "Y", "Y", "Y", "Y", "Y", "Y", "Y", "Y"], "positions_A": [[-42.204, 9.278, 17.994], [-40.627, 10.668, 17.45], [-42.488, 11.944, 15.152], [-42.962, 13.991, 15.671], [-38.98, 4.808, 18.372], [-37.567, 6.252, 19.016], [-37.417, 7.393, 15.399], [-38.237, 9.72, 15.868], [-38.881, 9.396, 17.985], [-37.458, 10.67, 19.018], [-37.318, 12.264, 15.744], [-39.108, 13.308, 16.36], [-36.03, 4.983, 18.177], [-34.129, 6.033, 18.662], [-34.332, 7.333, 16.923], [-36.106, 9.127, 15.918], [-35.975, 9.246, 18.505], [-34.202, 10.561, 18.805], [-34.406, 11.578, 16.877], [-35.865, 14.082, 15.43], [-32.583, 4.63, 17.863], [-30.929, 6.134, 18.276], [-30.842, 7.091, 16.259], [-32.6, 8.48, 16.532], [-32.429, 9.238, 18.685], [-30.887, 10.784, 18.51], [-31.133, 11.462, 16.279], [-32.72, 12.881, 16.712], [-29.115, 4.857, 18.404], [-27.486, 6.431, 18.234], [-27.685, 7.229, 16.18], [-29.358, 8.65, 16.424], [-29.258, 9.289, 18.588], [-27.59, 10.736, 18.482], [-27.748, 11.223, 16.333], [-29.295, 12.714, 15.987], [-25.907, 4.924, 17.7], [-24.263, 6.409, 18.032], [-24.039, 7.12, 15.921], [-25.266, 8.965, 15.775], [-22.61, 4.965, 18.517], [-20.869, 6.151, 17.834], [-21.132, 5.985, 15.639], [-23.331, 9.985, 15.896], [-10.653, 5.695, 14.556], [-4.767, 4.751, 14.327], [-16.979, 3.451, 14.286], [-11.612, 2.214, 14.331], [-5.757, 1.086, 14.258], [-0.176, 0.164, 14.252], [-12.247, -1.084, 14.266], [-6.952, -2.326, 14.582], [-7.437, 6.823, 13.309], [-14.76, 1.13, 13.087], [-13.9, 4.613, 13.146], [-8.197, 3.428, 13.364], [-2.578, 2.325, 13.526], [-19.748, 5.481, 13.2], [-9.098, -0.039, 13.02], [-13.206, 8.014, 13.151], [-10.271, 7.453, 11.174], [-17.666, 1.72, 11.174], [-16.844, 5.16, 11.174], [-11.092, 4.013, 11.174], [-5.341, 2.867, 11.174], [-12.736, -2.867, 11.174], [-11.914, 0.573, 11.174], [-6.162, -0.573, 11.174], [-20.131, 4.013, 10.002], [-14.379, 2.867, 10.002], [-13.557, 6.306, 10.002], [-7.806, 5.16, 10.002], [-15.201, -0.573, 10.002], [-9.449, -1.72, 10.002], [-8.627, 1.72, 10.002], [-2.876, 0.573, 10.002], [-9.86, 9.173, 8.073], [-17.255, 3.44, 8.073], [-16.433, 6.88, 8.073], [-10.682, 5.733, 8.073], [-4.93, 4.586, 8.073], [-12.325, -1.147, 8.073], [-11.503, 2.293, 8.073], [-5.752, 1.147, 8.073], [-19.72, 5.733, 6.96], [-13.968, 4.586, 6.96], [-13.147, 8.026, 6.96], [-7.395, 6.88, 6.96], [-14.79, 1.147, 6.96], [-9.038, 0.0, 6.96], [-8.217, 3.44, 6.96], [-2.465, 2.293, 6.96]]}}, {"contact_thickness": "8 planes", "contact_strains": [0.0391, -0.0408], "area_A2": 165.82, "weight": 0.5, "values": {"electron_barrier_eV": 0.843, "hole_barrier_eV": 0.674, "work_function_of_slab_underside_eV": 3.468, "vacuum_level_change_on_adding_sheet_eV": 1.234, "rigid_work_of_separation_J_per_m2": 3.686, "spacing_between_outer_planes_A": 1.927}, "largest_force_eV_per_A": 0.033, "structure_from_learned_potential": {"cell_A": [[-9.86, 9.173, 0.0], [-13.147, -4.587, 0.0], [0.0, 0.0, 28.887]], "symbols": ["P", "P", "P", "P", "P", "P", "P", "P", "P", "P", "P", "P", "P", "P", "P", "P", "P", "P", "P", "P", "P", "P", "P", "P", "P", "P", "P", "P", "P", "P", "P", "P", "P", "P", "P", "P", "P", "P", "P", "P", "P", "P", "P", "P", "Y", "Y", "Y", "Y", "Y", "Y", "Y", "Y", "Y", "Y", "Y", "Y", "Y", "Y", "Y", "Y", "Y", "Y", "Y", "Y", "Y", "Y", "Y", "Y", "Y", "Y", "Y", "Y", "Y", "Y", "Y", "Y", "Y", "Y", "Y", "Y", "Y", "Y", "Y", "Y", "Y", "Y", "Y", "Y", "Y", "Y", "Y", "Y", "Y", "Y", "Y", "Y", "Y", "Y", "Y", "Y", "Y", "Y", "Y", "Y", "Y", "Y", "Y", "Y"], "positions_A": [[-27.314, 13.251, 21.884], [-25.503, 14.409, 21.367], [-25.349, 14.564, 19.075], [-27.52, 17.484, 19.08], [-24.414, 8.317, 20.974], [-22.623, 9.717, 21.077], [-22.887, 9.929, 18.896], [-24.158, 12.744, 18.773], [-23.951, 12.836, 21.121], [-22.508, 14.458, 21.347], [-22.35, 15.452, 19.183], [-24.26, 16.591, 19.037], [-20.754, 8.548, 21.246], [-19.274, 10.124, 21.329], [-19.144, 11.044, 19.12], [-20.47, 12.763, 19.296], [-20.764, 13.179, 21.426], [-19.149, 14.625, 21.763], [-19.054, 15.453, 19.642], [-20.705, 16.868, 19.524], [-17.668, 8.609, 21.268], [-15.834, 9.688, 21.848], [-15.738, 10.852, 20.02], [-17.258, 12.254, 19.384], [-17.562, 13.149, 21.66], [-16.085, 14.71, 21.762], [-16.084, 15.596, 19.556], [-17.652, 17.146, 19.349], [-14.178, 8.332, 21.212], [-12.711, 9.901, 20.63], [-12.592, 9.813, 18.389], [-14.245, 12.379, 19.923], [-14.369, 13.357, 21.887], [-12.624, 14.62, 21.367], [-13.226, 15.093, 19.275], [-14.382, 16.823, 19.952], [-10.983, 8.77, 21.476], [-9.296, 10.244, 21.392], [-9.051, 10.812, 19.261], [-11.381, 13.047, 18.705], [-7.584, 8.84, 21.435], [-5.832, 10.18, 21.362], [-5.506, 10.821, 19.109], [-7.32, 12.085, 19.145], [-10.55, 5.575, 17.325], [-5.21, 4.568, 17.703], [-17.184, 3.735, 17.47], [-11.698, 2.331, 17.271], [-5.539, 0.881, 17.503], [-0.119, -0.04, 17.355], [-12.441, -1.191, 17.146], [-6.624, -2.242, 17.133], [-7.375, 6.892, 16.457], [-14.996, 1.376, 16.852], [-13.894, 4.728, 16.337], [-8.174, 3.274, 16.437], [-2.5, 2.464, 16.435], [-19.786, 5.719, 16.421], [-9.208, 0.005, 16.77], [-13.083, 7.981, 16.385], [-10.271, 7.453, 14.317], [-17.666, 1.72, 14.317], [-16.844, 5.16, 14.317], [-11.092, 4.013, 14.317], [-5.341, 2.867, 14.317], [-12.736, -2.867, 14.317], [-11.914, 0.573, 14.317], [-6.162, -0.573, 14.317], [-20.131, 4.013, 13.292], [-14.379, 2.867, 13.292], [-13.557, 6.306, 13.292], [-7.806, 5.16, 13.292], [-15.201, -0.573, 13.292], [-9.449, -1.72, 13.292], [-8.627, 1.72, 13.292], [-2.876, 0.573, 13.292], [-9.86, 9.173, 11.154], [-17.255, 3.44, 11.154], [-16.433, 6.88, 11.154], [-10.682, 5.733, 11.154], [-4.93, 4.586, 11.154], [-12.325, -1.147, 11.154], [-11.503, 2.293, 11.154], [-5.752, 1.147, 11.154], [-19.72, 5.733, 10.061], [-13.968, 4.586, 10.061], [-13.147, 8.026, 10.061], [-7.395, 6.88, 10.061], [-14.79, 1.147, 10.061], [-9.038, 0.0, 10.061], [-8.217, 3.44, 10.061], [-2.465, 2.293, 10.061], [-12.736, -2.867, 8.082], [-16.844, 5.16, 8.082], [-6.162, -0.573, 8.082], [-10.271, 7.453, 8.082], [-17.666, 1.72, 8.082], [-11.914, 0.573, 8.082], [-11.092, 4.013, 8.082], [-5.341, 2.867, 8.082], [-9.449, -1.72, 7.0], [-13.557, 6.306, 7.0], [-2.876, 0.573, 7.0], [-20.131, 4.013, 7.0], [-14.379, 2.867, 7.0], [-8.627, 1.72, 7.0], [-7.806, 5.16, 7.0], [-15.201, -0.573, 7.0]]}, "structure_after_dft": {"cell_A": [[-9.86, 9.173, 0.0], [-13.147, -4.587, 0.0], [0.0, 0.0, 28.887]], "symbols": ["P", "P", "P", "P", "P", "P", "P", "P", "P", "P", "P", "P", "P", "P", "P", "P", "P", "P", "P", "P", "P", "P", "P", "P", "P", "P", "P", "P", "P", "P", "P", "P", "P", "P", "P", "P", "P", "P", "P", "P", "P", "P", "P", "P", "Y", "Y", "Y", "Y", "Y", "Y", "Y", "Y", "Y", "Y", "Y", "Y", "Y", "Y", "Y", "Y", "Y", "Y", "Y", "Y", "Y", "Y", "Y", "Y", "Y", "Y", "Y", "Y", "Y", "Y", "Y", "Y", "Y", "Y", "Y", "Y", "Y", "Y", "Y", "Y", "Y", "Y", "Y", "Y", "Y", "Y", "Y", "Y", "Y", "Y", "Y", "Y", "Y", "Y", "Y", "Y", "Y", "Y", "Y", "Y", "Y", "Y", "Y", "Y"], "positions_A": [[-27.312, 13.17, 21.987], [-25.548, 14.445, 21.508], [-25.396, 14.659, 19.141], [-27.153, 17.64, 19.017], [-24.355, 8.312, 20.957], [-22.561, 9.689, 21.059], [-22.854, 9.962, 18.873], [-24.216, 12.896, 18.8], [-23.97, 12.91, 21.233], [-22.438, 14.444, 21.446], [-22.262, 15.425, 19.254], [-24.147, 16.574, 19.028], [-20.684, 8.459, 21.164], [-19.188, 10.032, 21.312], [-19.054, 10.977, 19.101], [-20.457, 12.681, 19.287], [-20.735, 13.085, 21.445], [-19.164, 14.593, 21.776], [-19.072, 15.426, 19.672], [-20.653, 16.918, 19.534], [-17.542, 8.53, 21.24], [-15.774, 9.724, 21.832], [-15.678, 10.888, 19.984], [-17.235, 12.281, 19.438], [-17.516, 13.154, 21.727], [-16.036, 14.738, 21.907], [-15.968, 15.521, 19.723], [-17.578, 16.992, 19.447], [-14.115, 8.339, 21.215], [-12.685, 9.967, 20.671], [-12.596, 9.898, 18.406], [-14.231, 12.462, 19.98], [-14.314, 13.348, 21.97], [-12.54, 14.621, 21.466], [-13.112, 15.175, 19.366], [-14.349, 16.894, 19.983], [-10.872, 8.887, 21.444], [-9.153, 10.307, 21.26], [-8.708, 10.732, 19.06], [-11.305, 13.039, 18.658], [-7.609, 8.735, 21.606], [-5.93, 10.074, 21.755], [-5.329, 11.165, 18.856], [-7.196, 12.301, 18.995], [-10.48, 5.52, 17.325], [-5.087, 4.616, 17.754], [-17.111, 3.863, 17.517], [-11.563, 2.265, 17.192], [-5.549, 0.888, 17.462], [-0.131, 0.013, 17.33], [-12.412, -1.128, 17.072], [-6.471, -2.236, 16.971], [-7.366, 6.881, 16.521], [-14.969, 1.466, 16.963], [-13.828, 4.684, 16.294], [-8.088, 3.244, 16.468], [-2.488, 2.525, 16.404], [-19.779, 5.741, 16.467], [-9.104, -0.069, 16.864], [-13.062, 7.983, 16.447], [-10.271, 7.453, 14.294], [-17.666, 1.72, 14.294], [-16.844, 5.16, 14.294], [-11.092, 4.013, 14.294], [-5.341, 2.867, 14.294], [-12.736, -2.867, 14.294], [-11.914, 0.573, 14.294], [-6.162, -0.573, 14.294], [-20.131, 4.013, 13.299], [-14.379, 2.867, 13.299], [-13.557, 6.306, 13.299], [-7.806, 5.16, 13.299], [-15.201, -0.573, 13.299], [-9.449, -1.72, 13.299], [-8.627, 1.72, 13.299], [-2.876, 0.573, 13.299], [-9.86, 9.173, 11.156], [-17.255, 3.44, 11.156], [-16.433, 6.88, 11.156], [-10.682, 5.733, 11.156], [-4.93, 4.586, 11.156], [-12.325, -1.147, 11.156], [-11.503, 2.293, 11.156], [-5.752, 1.147, 11.156], [-19.72, 5.733, 10.02], [-13.968, 4.586, 10.02], [-13.147, 8.026, 10.02], [-7.395, 6.88, 10.02], [-14.79, 1.147, 10.02], [-9.038, 0.0, 10.02], [-8.217, 3.44, 10.02], [-2.465, 2.293, 10.02], [-12.736, -2.867, 8.085], [-16.844, 5.16, 8.085], [-6.162, -0.573, 8.085], [-10.271, 7.453, 8.085], [-17.666, 1.72, 8.085], [-11.914, 0.573, 8.085], [-11.092, 4.013, 8.085], [-5.341, 2.867, 8.085], [-9.449, -1.72, 6.971], [-13.557, 6.306, 6.971], [-2.876, 0.573, 6.971], [-20.131, 4.013, 6.971], [-14.379, 2.867, 6.971], [-8.627, 1.72, 6.971], [-7.806, 5.16, 6.971], [-15.201, -0.573, 6.971]]}}], "notes_on_the_results": {"notes": ["in the first cell, the contact's top atoms have rearranged, by up to 0.43 Å over the learned potential's relaxation and DFT's, while the slab's underside was held flat, so the barriers and the step in the vacuum level include any change that this makes in the contact", "in the first cell, the atoms of the sheet's lowest plane differ in height by 1.8 Å, so the barriers are means over unlike places", "in the second cell, the contact's top atoms have rearranged, by up to 0.53 Å over the learned potential's relaxation and DFT's, while the slab's underside was held flat, so the barriers and the step in the vacuum level include any change that this makes in the contact", "in the second cell, the atoms of the sheet's lowest plane differ in height by 1.6 Å, so the barriers are means over unlike places", "a bond in the sheet has changed by over 10%, so the barriers only say where the free sheet's edges would lie"]}, "run_times": ["starting structure from the learned potential PET-MAD, 2 runs (92 to 108 atoms): 87 to 105 s each on 16 vCPUs (AMD EPYC).", "r²SCAN+rVV10 relaxation in our DFT code (92 atoms): 5,539 s on 16 vCPUs (Intel Xeon).", "r²SCAN+rVV10 single point in our DFT code, 2 runs (92 to 108 atoms): 108 to 116 s each on 60 vCPUs (AMD EPYC).", "r²SCAN+rVV10 single points on the whole and its two parts in our DFT code (92 atoms): 689 s on 16 vCPUs (Intel Xeon).", "r²SCAN+rVV10 relaxation in our DFT code (108 atoms): 1,269 s on 60 vCPUs (AMD EPYC).", "r²SCAN+rVV10 single points on the whole and its two parts in our DFT code (108 atoms): 224 s on 60 vCPUs (AMD EPYC)."]}